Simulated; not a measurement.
{"material": "Cu₃Au(111) on N-ended Ta₂N(−12−11) (ε-Fe₂N structure)", "family": "metal films on conducting carbides and nitrides", "design": {"metal": "Cu3Au(111)", "substrate": "Ta2N(-12-11):N"}, "interface": "Cu₃Au(111) on N-ended Ta₂N(−12−11) (ε-Fe₂N structure)", "metal_structure": "L1₂", "model": "A clean film on a clean face, at 0 K. It is strained to a common cell with at least six of its atoms to a layer, and never to a smaller one or a multiple of that, even where the two lattices match, so it usually meets the face at many different sites. The work of adhesion is the work to part them, or twice the metal's surface energy if that is less. The contact angle follows from it by the Young–Dupré equation.", "method": "r²SCAN+rVV10 with PAW at 450 eV, in the DFT code. The learned potential PET-MAD searched for the face's reconstruction and the film's placing, and DFT relaxed the lowest that it found, with the ceramic's lower half held and the film's outer layers rigid. There is no dipole correction. Each material's crystal and surface energy, and an insulator's band edges, were calculated once beforehand, and aren't among this design's timed runs.", "check_against_measurements": {"summary": "The work of adhesion was compared with published wetting, mostly read at second hand (Samsonov 1980, Xiao 1996, Nicholas 1998, Frage 2002, and others). Nearly all is of liquid drops, whose works were divided by 0.78, the median ratio of the liquids' measured tensions to the calculated surface energies. Only six pairs on these crystals were scored, too few for a verdict. Changes between Ag, Cu, Co and Ni on TiN were 0.89 J/m² off, against 1.68 for predicting none. The one change of substrate was 2.7 J/m² off, against a single doubtful angle for Co on ZrN, so the least change is supported only for a change of metal. On TiN and TiC, Ag, Cu, Co and Sn came out 0.5 to 1.2 J/m² too high. Pairs that reacted in the laboratory or were disputed were left out, though some are allowed here, such as Co on TiC. The angle was not scored, and the height is unchecked. Those six are all on the rock salt structure. Two that were found later, Cu on Mo₂C and Ag on Ti₂SnC, were missed by 0.1 and 0.2 J/m². The second was calculated to wet fully, so its value is just twice silver's surface energy. The other structures are unchecked, as are films of Sb, Bi and compounds.", "properties": {"work of adhesion": {"bar": "missed, with an error in a change of 1.30 J/m² where at most 0.45 was allowed, on 4 independent changes where 8 were needed", "least_change_taken_as_resolved": "1.5 J/m²"}}}, "known_limit": "The work to part is the strained film's, while the metal's surface energy is the unstrained one. The contact angle, the cap on the work of adhesion and any interface energy therefore mix the two, and may be biased where the strain changes the film's area by over 5%, as it does in this cell. The size of that bias wasn't calculated.", "warnings": ["This face's ending names its highest atoms, or an ionic crystal's highest cation, which needn't make up its whole outer plane.", "The film is perfectly ordered, and none of its elements is let gather at a face. Its contact angle is only formal."], "work_of_adhesion_J_per_m2": 2.64, "work_to_part_J_per_m2": 2.64, "work_to_part_before_sides_relax_J_per_m2": 3.29, "work_to_part_by_PET_MAD_J_per_m2": 2.32, "given_back_as_sides_relax_J_per_m2": {"film": 0.3, "ceramic": 0.35}, "contact_angle_degrees": 51, "metal_surface_energy_J_per_m2": 1.63, "ceramic_surface_energy_mean_of_both_faces_J_per_m2": 2.78, "first_layer_above_highest_ceramic_atom_angstrom": 1.39, "first_layer_to_nearest_ceramic_atom": {"Au–Ta": {"least_angstrom": 2.7, "mean_angstrom": 2.81, "film_atoms": 4, "film_atoms_near_the_least": 4, "near_means_within_angstrom": 0.35}, "Au–N": {"least_angstrom": 2.7, "mean_angstrom": 2.87, "film_atoms": 4, "film_atoms_near_the_least": 3, "near_means_within_angstrom": 0.35}, "Cu–Ta": {"least_angstrom": 2.57, "mean_angstrom": 2.72, "film_atoms": 12, "film_atoms_near_the_least": 12, "near_means_within_angstrom": 0.35}, "Cu–N": {"least_angstrom": 2.01, "mean_angstrom": 2.68, "film_atoms": 12, "film_atoms_near_the_least": 5, "near_means_within_angstrom": 0.35}}, "in_the_top_angstrom_of_a_cell_of_the_bare_face": "3 N and 2 Ta", "area_angstrom2": 102.1, "film_principal_strains": [0.0626, 0.0045], "angle_as_laid_between_film_shortest_in_plane_bond_and_face_shortest_repeat_degrees": 19.3, "k_mesh": [3, 2, 1], "crystals": ["Ta₂N is indexed in P-31m, with a = 5.279 Å, c = 4.921 Å, as DFT relaxed it. It started from the Materials Project's entry mp-1079438, which PET-MAD relaxed first.", "Cu₃Au is indexed in Pm-3m, with a = 3.716 Å, as DFT relaxed it. It started from the Crystallography Open Database's entry 9013496, which PET-MAD relaxed first."], "structure_relaxed_by_PET_MAD": {"cell_angstrom": [[-5.792, 7.075, 0.0], [-8.641, -7.075, 0.0], [0.0, 0.0, 27.053]], "elements": ["Ta", "Ta", "Ta", "Ta", "Ta", "Ta", "N", "N", "N", "N", "Ta", "Ta", "Ta", "Ta", "Ta", "Ta", "N", "N", "Ta", "Ta", "Ta", "Ta", "Ta", "Ta", "N", "N", "N", "N", "Ta", "Ta", "Ta", "Ta", "Ta", "Ta", "N", "N", "Ta", "Ta", "Ta", "Ta", "Ta", "Ta", "N", "N", "N", "N", "Ta", "Ta", "Ta", "Ta", "Ta", "Ta", "N", "N", "Ta", "Ta", "Ta", "Ta", "Ta", "Ta", "N", "N", "N", "N", "Ta", "Ta", "Ta", "Ta", "Ta", "Ta", "N", "N", "Cu", "Cu", "Cu", "Cu", "Cu", "Cu", "Cu", "Cu", "Cu", "Cu", "Cu", "Cu", "Au", "Au", "Au", "Au", "Cu", "Cu", "Cu", "Cu", "Cu", "Cu", "Cu", "Cu", "Cu", "Cu", "Cu", "Cu", "Au", "Au", "Au", "Au", "Cu", "Cu", "Cu", "Cu", "Cu", "Cu", "Cu", "Cu", "Cu", "Cu", "Cu", "Cu", "Au", "Au", "Au", "Au", "Cu", "Cu", "Cu", "Cu", "Cu", "Cu", "Cu", "Cu", "Cu", "Cu", "Cu", "Cu", "Au", "Au", "Au", "Au"], "positions_angstrom": [[-5.259, 1.602, 5.676], [-12.475, 1.602, 5.676], [-8.592, -3.21, 5.649], [-7.167, 3.865, 5.649], [-10.634, -0.716, 5.649], [-3.417, -0.716, 5.649], [-8.851, -5.278, 5.5], [-7.426, 1.796, 5.5], [-12.713, -0.562, 5.501], [-5.496, -0.562, 5.501], [-4.311, 4.387, 5.88], [-5.735, -2.687, 5.88], [-2.342, 1.981, 5.88], [-9.558, 1.981, 5.88], [-7.58, -0.298, 5.95], [-6.156, 6.776, 5.95], [-9.099, -1.542, 6.813], [-7.674, 5.533, 6.813], [-10.605, -2.775, 7.81], [-9.181, 4.3, 7.81], [-8.698, -5.167, 7.843], [-7.274, 1.908, 7.843], [-12.574, -0.433, 7.844], [-5.357, -0.433, 7.844], [-4.104, 4.486, 7.971], [-5.528, -2.589, 7.971], [-2.204, 2.166, 7.97], [-9.42, 2.166, 7.97], [-2.381, 0.018, 8.198], [-9.597, 0.018, 8.198], [-6.243, 4.736, 8.197], [-7.668, -2.338, 8.197], [-4.323, 2.368, 8.208], [-11.54, 2.368, 8.208], [-5.792, 1.166, 9.18], [-7.217, -5.908, 9.18], [-7.271, -0.042, 10.195], [-0.062, -0.048, 10.194], [-3.902, 4.667, 10.197], [-5.315, -2.416, 10.171], [-2.0, 2.33, 10.179], [-9.21, 2.324, 10.171], [-2.192, 0.194, 10.381], [-9.402, 0.19, 10.381], [-6.033, 4.897, 10.393], [-7.455, -2.18, 10.369], [-6.263, 2.769, 10.508], [-7.701, -4.307, 10.469], [-4.323, 0.386, 10.493], [-11.534, 0.376, 10.488], [-9.602, -1.954, 10.6], [-8.169, 5.124, 10.612], [-11.108, -3.175, 11.59], [-3.876, -3.192, 11.57], [-3.967, 2.683, 12.551], [-5.371, -4.414, 12.532], [-2.071, 0.349, 12.559], [-9.262, 0.305, 12.56], [-5.881, 5.025, 12.592], [-7.234, -2.097, 12.536], [-6.063, 2.858, 12.691], [-7.47, -4.224, 12.575], [-4.205, 0.575, 12.622], [-11.395, 0.565, 12.62], [-11.568, -1.514, 12.88], [-4.37, -1.544, 12.832], [-9.558, -3.978, 12.81], [-8.136, 3.076, 12.819], [-6.294, 0.753, 12.861], [-13.496, 0.782, 12.849], [-7.705, -0.485, 13.672], [-0.546, -0.361, 13.705], [-7.19, 5.428, 15.041], [-10.71, -3.378, 15.114], [-11.513, 1.806, 15.299], [-6.553, -0.468, 15.319], [-9.164, 3.922, 15.08], [-3.938, 2.007, 15.296], [-13.473, 0.094, 15.364], [-9.032, -1.686, 14.616], [-6.689, 2.942, 15.213], [-1.559, 1.225, 15.112], [-11.108, -0.599, 15.373], [-5.782, -2.778, 14.894], [-3.826, -0.566, 15.317], [-4.495, 4.54, 15.076], [-8.103, -4.181, 15.264], [-8.951, 1.373, 15.15], [-3.136, 0.787, 17.377], [-12.572, -1.109, 17.367], [-7.381, -2.586, 17.16], [-8.193, 2.565, 17.318], [-5.295, -1.019, 17.373], [-6.027, 4.291, 17.271], [-9.655, -4.554, 17.31], [-10.324, 0.785, 17.352], [-2.783, -1.903, 17.314], [-3.55, 3.45, 17.35], [-7.145, -5.428, 17.364], [-7.926, -0.034, 17.338], [-5.706, 1.584, 17.213], [-0.686, -0.158, 17.304], [-9.943, -1.909, 17.269], [-4.944, -3.647, 17.275], [-4.316, -2.23, 19.408], [-5.051, 3.076, 19.408], [-8.636, -5.767, 19.408], [-9.372, -0.461, 19.408], [-2.155, -0.461, 19.408], [-11.532, -2.229, 19.408], [-6.476, -3.998, 19.408], [-7.212, 1.308, 19.408], [-4.684, 0.424, 19.408], [-5.419, 5.73, 19.408], [-9.004, -3.114, 19.408], [-9.74, 2.192, 19.408], [-7.58, 3.961, 19.408], [-2.523, 2.192, 19.408], [-11.9, 0.424, 19.408], [-6.844, -1.345, 19.408], [-6.982, 5.435, 21.553], [-10.567, -3.409, 21.553], [-11.303, 1.897, 21.553], [-6.246, 0.129, 21.553], [-9.142, 3.666, 21.553], [-4.086, 1.898, 21.553], [-13.463, 0.129, 21.553], [-8.406, -1.64, 21.553], [-6.614, 2.782, 21.553], [-1.558, 1.013, 21.553], [-10.935, -0.756, 21.553], [-5.878, -2.524, 21.553], [-3.718, -0.756, 21.553], [-4.454, 4.55, 21.553], [-8.039, -4.293, 21.553], [-8.774, 1.013, 21.553]]}, "structure_relaxed_by_DFT": {"cell_angstrom": [[-5.792, 7.075, 0.0], [-8.641, -7.075, 0.0], [0.0, 0.0, 27.053]], "elements": ["Ta", "Ta", "Ta", "Ta", "Ta", "Ta", "N", "N", "N", "N", "Ta", "Ta", "Ta", "Ta", "Ta", "Ta", "N", "N", "Ta", "Ta", "Ta", "Ta", "Ta", "Ta", "N", "N", "N", "N", "Ta", "Ta", "Ta", "Ta", "Ta", "Ta", "N", "N", "Ta", "Ta", "Ta", "Ta", "Ta", "Ta", "N", "N", "N", "N", "Ta", "Ta", "Ta", "Ta", "Ta", "Ta", "N", "N", "Ta", "Ta", "Ta", "Ta", "Ta", "Ta", "N", "N", "N", "N", "Ta", "Ta", "Ta", "Ta", "Ta", "Ta", "N", "N", "Cu", "Cu", "Cu", "Cu", "Cu", "Cu", "Cu", "Cu", "Cu", "Cu", "Cu", "Cu", "Au", "Au", "Au", "Au", "Cu", "Cu", "Cu", "Cu", "Cu", "Cu", "Cu", "Cu", "Cu", "Cu", "Cu", "Cu", "Au", "Au", "Au", "Au", "Cu", "Cu", "Cu", "Cu", "Cu", "Cu", "Cu", "Cu", "Cu", "Cu", "Cu", "Cu", "Au", "Au", "Au", "Au", "Cu", "Cu", "Cu", "Cu", "Cu", "Cu", "Cu", "Cu", "Cu", "Cu", "Cu", "Cu", "Au", "Au", "Au", "Au"], "positions_angstrom": [[-5.259, 1.602, 5.676], [-12.475, 1.602, 5.676], [-8.592, -3.21, 5.649], [-7.167, 3.865, 5.649], [-10.634, -0.716, 5.649], [-3.417, -0.716, 5.649], [-8.851, -5.278, 5.5], [-7.426, 1.796, 5.5], [-12.713, -0.562, 5.501], [-5.496, -0.562, 5.501], [-4.311, 4.387, 5.88], [-5.735, -2.687, 5.88], [-2.342, 1.981, 5.88], [-9.558, 1.981, 5.88], [-7.58, -0.298, 5.95], [-6.156, 6.776, 5.95], [-9.099, -1.542, 6.813], [-7.674, 5.533, 6.813], [-10.605, -2.775, 7.81], [-9.181, 4.3, 7.81], [-8.698, -5.167, 7.843], [-7.274, 1.908, 7.843], [-12.574, -0.433, 7.844], [-5.357, -0.433, 7.844], [-4.104, 4.486, 7.971], [-5.528, -2.589, 7.971], [-2.204, 2.166, 7.97], [-9.42, 2.166, 7.97], [-2.381, 0.018, 8.198], [-9.597, 0.018, 8.198], [-6.243, 4.736, 8.197], [-7.668, -2.338, 8.197], [-4.323, 2.368, 8.208], [-11.54, 2.368, 8.208], [-5.792, 1.166, 9.18], [-7.217, -5.908, 9.18], [-7.264, -0.037, 10.187], [-0.057, -0.04, 10.18], [-3.9, 4.676, 10.169], [-5.316, -2.408, 10.146], [-1.993, 2.332, 10.154], [-9.204, 2.323, 10.149], [-2.178, 0.18, 10.365], [-9.384, 0.173, 10.368], [-6.047, 4.916, 10.377], [-7.469, -2.162, 10.357], [-6.243, 2.768, 10.503], [-7.674, -4.308, 10.467], [-4.321, 0.404, 10.491], [-11.53, 0.391, 10.489], [-9.609, -1.957, 10.55], [-8.181, 5.119, 10.564], [-11.1, -3.166, 11.57], [-3.877, -3.187, 11.551], [-3.985, 2.68, 12.48], [-5.382, -4.427, 12.471], [-2.052, 0.345, 12.52], [-9.243, 0.306, 12.526], [-5.884, 5.046, 12.55], [-7.238, -2.082, 12.501], [-6.058, 2.884, 12.656], [-7.47, -4.208, 12.557], [-4.18, 0.579, 12.6], [-11.376, 0.567, 12.608], [-11.607, -1.505, 12.838], [-4.42, -1.531, 12.778], [-9.56, -4.015, 12.754], [-8.137, 3.035, 12.765], [-6.298, 0.756, 12.897], [-13.509, 0.768, 12.843], [-7.729, -0.514, 13.667], [-0.572, -0.392, 13.697], [-7.195, 5.389, 15.008], [-10.785, -3.43, 14.999], [-11.572, 1.79, 15.212], [-6.563, -0.456, 15.305], [-9.182, 3.919, 14.981], [-4.027, 1.969, 15.196], [-13.48, 0.095, 15.323], [-9.132, -1.756, 14.459], [-6.724, 2.898, 15.13], [-1.581, 1.206, 15.074], [-11.114, -0.615, 15.301], [-5.801, -2.784, 14.824], [-3.818, -0.599, 15.241], [-4.532, 4.53, 15.026], [-8.131, -4.169, 15.212], [-9.001, 1.376, 15.117], [-3.144, 0.785, 17.266], [-12.579, -1.136, 17.277], [-7.353, -2.546, 17.042], [-8.201, 2.558, 17.242], [-5.277, -1.05, 17.292], [-6.034, 4.266, 17.189], [-9.694, -4.573, 17.221], [-10.376, 0.753, 17.26], [-2.785, -1.928, 17.23], [-3.558, 3.416, 17.24], [-7.177, -5.431, 17.287], [-7.987, -0.032, 17.264], [-5.735, 1.547, 17.13], [-0.704, -0.181, 17.221], [-9.946, -1.943, 17.171], [-4.951, -3.677, 17.175], [-4.329, -2.247, 19.303], [-5.064, 3.059, 19.303], [-8.649, -5.784, 19.303], [-9.385, -0.478, 19.303], [-2.168, -0.478, 19.303], [-11.545, -2.247, 19.303], [-6.489, -4.015, 19.303], [-7.225, 1.291, 19.303], [-4.697, 0.406, 19.303], [-5.432, 5.712, 19.303], [-9.017, -3.131, 19.303], [-9.753, 2.175, 19.303], [-7.593, 3.944, 19.303], [-2.536, 2.175, 19.303], [-11.913, 0.406, 19.303], [-6.857, -1.362, 19.303], [-6.995, 5.418, 21.448], [-10.58, -3.426, 21.448], [-11.316, 1.88, 21.448], [-6.259, 0.111, 21.448], [-9.156, 3.649, 21.448], [-4.099, 1.88, 21.448], [-13.476, 0.112, 21.448], [-8.42, -1.657, 21.448], [-6.627, 2.764, 21.448], [-1.571, 0.996, 21.448], [-10.948, -0.773, 21.448], [-5.891, -2.542, 21.448], [-3.731, -0.773, 21.448], [-4.467, 4.533, 21.448], [-8.052, -4.31, 21.448], [-8.788, 0.996, 21.448]]}, "run_times": ["search of a film's placings with PET-MAD (136 atoms): 103 s on 16 vCPUs (Intel Xeon).", "r²SCAN+rVV10 relaxation of a slab, 5 runs (64 to 136 atoms): 59 to 2,461 s each on 16 vCPUs (AMD EPYC, Intel Xeon)."]}